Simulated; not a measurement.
{"formula": "Pt2MnGa", "space_group": "P4/mmm", "property": "magnetic ground state among collinear orders", "method": {"name": "r²SCAN", "program": "dft", "known_error": "On metals of V to Ni other than oxides and halides in our tests, it told rightly whether a magnet has a net moment or is an antiferromagnet in 82 of 96, made strong magnets' net moments 14% too large on average, and gave moments to 13 of 22 that have no magnetic order. Its competing phases and elements may have used any of our builds. Put on one zero, their energies agreed within 0.13 meV per atom in nine of ten, but about one magnetic run in fifty ended in another state."}, "notes": ["The moments are spins alone, and a site's is that within a sphere whose radius is about 0.4 of its atom's shortest bond.", "The values with spin–orbit coupling rest on a further run, with no atom moved and the spins started along c. All the others leave it out.", "Plain r²SCAN's moments in the antiferromagnetic metals that we tested were about right where the measured ones are large, but 1 to 2 μB too high where those are about 2 μB or less. Plain r²SCAN also gives moments, small or large, to many metals that have no magnetic order."], "caution": "Some of these results are doubtful; see the notes after them.", "structure": {"cell": {"a": 4.013, "c": 3.647}, "sites": [["Pt", "2e", 0, 0.5, 0.5], ["Mn", "1a", 0, 0, 0], ["Ga", "1c", 0.5, 0.5, 0]], "relaxed_in": "r²SCAN", "starting_structure": "a calculated one from the Open Quantum Materials Database"}, "values": {"magnetic_order": "antiferromagnetic", "kind_of_order_is_decided_in_this_method": true, "net_moment_μB_per_formula_unit": 0.0, "site_moments_μB": {"Mn": [4.03, -4.03]}, "with_spin_orbit": {"sizes_of_spin_moments_μB": {"Mn": 4.02}}, "without_it_on_the_same_k_points": {"sizes_of_spin_moments_μB": {"Mn": 4.03}}, "list_of_orders": [{"order": "the ground state's order (spins opposed in none of the Mn–Mn pairs at 3.66 Å and all at 4.02 Å)", "energy_meV_per_magnetic_atom": -141}, {"order": "spins opposed in all of the Mn–Mn pairs at 3.66 Å and none at 4.02 Å", "energy_meV_per_magnetic_atom": -96}, {"order": "spins opposed in none of the Mn–Mn pairs at 3.66 Å and half at 4.02 Å", "energy_meV_per_magnetic_atom": -51}, {"order": "parallel spins", "energy_meV_per_magnetic_atom": 0}]}, "ground_state": {"method": "r²SCAN", "program": "dft", "energy_above_hull_meV_per_atom": 21}, "notes_on_the_results": {"notes": ["By their coarse meshes of k-points, the list's energies can be several meV off.", "Spins are parallel out to 3.65 Å, and opposed in all of the Mn–Mn pairs at 4.01 Å and in all at 5.42 Å. The spins form alternating (110) layers, 2.8 Å apart.", "This is the lowest state found from six collinear starts. The list's distances and energies, per Mn, are from rougher runs with fewer k-points, on the structure relaxed from parallel spins. With the two compared states relaxed and with the full k-points, this state lies 138 meV per Mn below parallel spins. The list leaves out further states, from +33 up."]}}